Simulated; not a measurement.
{"formula": "CuTe", "space_group": "Pmmn", "property": "sound speeds, the Debye temperature, and rough estimates of the thermal conductivity", "method": {"name": "Christoffel's equation for sound, starting from the crystal as relaxed in PBE", "program": "dft", "run_in": "PBE", "by_quantity": ["Debye temperature, longitudinal speed of sound, transverse speed of sound: PBE, from the elastic constants"], "in_general": "The elastic constants, from strained cells in the ground state's own method, give the speeds and the Debye temperature. Cahill's model gives the conductivity of a glass, and Slack's formula a rough one for the crystal, with no scattering calculated and the anharmonicity guessed from Poisson's ratio. In our test on 51 measured crystals, with r²SCAN's elastic constants, Slack's was typically off by a factor of 2.6, either way. The ground state's own program gives the stresses. Our own scripts fit the elastic constants to them, and apply the published formulas.", "caveats": ["PBE has no long-range dispersion forces, so any speed that rests on contacts between neutral layers, chains or molecules is unsure."]}, "notes": ["PBE has no long-range dispersion forces, so any speed that rests on contacts between neutral layers, chains or molecules is unsure."], "caution": "Some of these results are doubtful; see the notes after them.", "values": {"longitudinal_sound_speed_of_a_polycrystal_in_km/s": 1.78, "shear_sound_speed_of_a_polycrystal_in_km/s": 1.03, "Debye_mean_of_the_sound_speeds_in_km/s": 0.79, "highest_sound_speed_in_any_direction_in_km/s": 3.4, "lowest_sound_speed_in_any_direction_in_km/s": 0.46, "acoustic_impedance_of_a_polycrystal_in_MRayl": 11.1, "Debye_temperature_from_the_elastic_constants_in_K": 80, "least_lattice_thermal_conductivity_at_300_K_by_Cahill's_model_in_W/(m_K)": 0.24, "lattice_thermal_conductivity_at_300_K_by_Slack's_formula_in_W/(m_K)": null}, "structure": {"origin_choice": 2, "cell": {"a": 3.268, "b": 4.016, "c": 7.776}, "sites": [["Cu", "2a", 0.25, 0.25, 0.0333], ["Te", "2b", 0.25, 0.75, 0.248]], "relaxed_in": "PBE", "starting_structure": "a measured one from the Crystallography Open Database"}, "notes_on_the_results": {"notes": ["Sound, from the elastic constants by the DFT code's PBE: in a polycrystal 1.78 km/s lengthwise and 1.03 in shear, from a bulk modulus of 11.0 GPa, a shear modulus of 6.6 GPa and a density of 6.22 g/cm³. Its acoustic impedance is 11.1 MRayl.", "The three waves' speeds in km/s are 2.42, 1.77 and 0.46 along a; 3.40, 1.77 and 0.54 along b; 0.81, 0.54 and 0.46 along c. Over all directions they range from 0.46 to 3.40.", "Debye temperature: 80 K, from a mean speed of 0.79 km/s, which is over the single crystal's directions and weights the slowest waves most.", "Cahill's model gives 0.24 W/(m K) at 300 K for the conductivity that its lattice would have as a glass, which is roughly the least that it could have.", "In PBE it is a metal, whose electrons carry and scatter heat, so Slack's estimate is left out.", "A strain moves atoms by up to 0.06 Å, so a constant may depend on the strain's size."]}, "run_times": {"this_calculation": ["PBE relaxation in a fixed cell for the elastic constants, 7 runs (4 atoms, 4,140 k-points): from 27 s (2 steps) to 1.9 min (4 steps) on 16 vCPUs, summing to 6.7 min.", "PBE single point for the elastic constants (4 atoms, 4,140 k-points): 19 s on 4 vCPUs (AMD EPYC).", "Together these used 1.8 vCPU-hours."]}}